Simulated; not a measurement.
{"series": "Crystals of M2(C12H26N2O2)2(Me)2 (C12H26N2O2 is CN(C)CCN(CC(C)(C)[O-])CC(C)(C)[O-]; Me is [CH3-])", "what_changes": "the metal M, or the crystal's form", "about": "These values are gathered from the members' own records, and the series may have further members that aren't given here. A pair of members is compared in the methods that have both. The methods disagree on it if two put it in opposite orders, each by more than any stated margin, and it's otherwise too close to tell if one is within that margin. Signs are counted likewise. A percentage is null where the mean size is within the margin. Agreement between methods doesn't show that they're right.", "quantities": [{"quantity": "the static energy of sublimation, in kJ/mol", "methods_and_checks": ["Plane-wave PAW DFT in VASP 6.6.1, at 520 eV, without spin–orbit coupling. rev-vdW-DF2 relaxed the crystal, with its cell and in its starting symmetry unless a mode at Γ proved clearly unstable, and the free molecule. r²SCAN-D4, r²SCAN+rVV10 and, in all but the dearest crystals, PBE0-D4 are single points on those structures. The compound is taken to stay this crystal and to evaporate whole: melting, other crystal forms, the loss of a ligand and decomposition weren't calculated, so a value doesn't show that it can be sublimed. In a check against measurements, rev-vdW-DF2 met our marks for enthalpies and temperatures, but missed our mark for changes between like compounds. They're mostly halides, carbonyls, cyclopentadienyls and β-diketonates, with no amide or alkoxide. Some vibrations, single points and gases' shapes were redone after its first scores. On 69 measured crystals the enthalpy's mean error was 13% in rev-vdW-DF2, 13% in r²SCAN-D4, 19% in r²SCAN+rVV10 and 11% in PBE0-D4, with biases of +8%, +3%, +17% and +3%. Part of that is the measurements', as two of one compound differ by 13% on average, in the 39 that have several. In rev-vdW-DF2 the change between 92 like pairs was off by 14 kJ/mol (81% of its mean size), with the right sign in 40 of the 53 changes of 10 kJ/mol or more. On 29, the kelvins at which a measured pressure is reached were off by 8%, 12%, 8% and 12%, in that order of methods, and the pressures by a mean 1.0, 1.6, 1.0 and 1.7 powers of ten. For the 16 metal-organics, hypothetical packings included, log10 of the calculated pressure over the measured one averaged +1.2, +1.9, +0.1 and +2.4, and 9 M(acac)3's entropies of sublimation were 12 to 20% too high, which r²SCAN+rVV10's high enthalpies offset. Hypothetical packings were off by 24% in 25 enthalpies and 15% in 6 temperatures, in rev-vdW-DF2. The worst temperature, ZrBr4's, was off by -44%."], "members": [{"member": "Al2(C12H26N2O2)2(Me)2 in P2_1/c, COD 4083484", "rev-vdW-DF2": 177.6, "r²SCAN-D4": 159.7, "r²SCAN+rVV10": 189.1, "PBE0-D4": 143.8}, {"member": "Ga2(C12H26N2O2)2(Me)2 in P2_1/c, hypothetical, packed as its analogue in COD 4083484", "rev-vdW-DF2": 180.4, "r²SCAN-D4": 163.4, "r²SCAN+rVV10": 190.9, "PBE0-D4": 150.7}, {"member": "In2(C12H26N2O2)2(Me)2 in P2_1/c, hypothetical, packed as its analogue in COD 4083484", "rev-vdW-DF2": 178.5, "r²SCAN-D4": 159.3, "r²SCAN+rVV10": 188.4, "PBE0-D4": 148.7}], "agreement": {"margin": 2.0, "all methods": {"on_each_member's_sign": {"agree": 3, "disagree": 0}, "on_each_pair's_order": {"agree": 0, "disagree": 0, "too_close_to_tell": 3}}, "r²SCAN-D4 against rev-vdW-DF2": {"on_each_member's_sign": {"agree": 3, "disagree": 0}, "on_each_pair's_order": {"agree": 1, "disagree": 0, "too_close_to_tell": 2}, "mean_difference": -18.0, "mean_absolute_difference_as_percent_of_the_mean_size": 10.1, "mean_absolute_difference_in_changes_between_members_as_percent_of_their_mean_size": null}, "r²SCAN+rVV10 against rev-vdW-DF2": {"on_each_member's_sign": {"agree": 3, "disagree": 0}, "on_each_pair's_order": {"agree": 0, "disagree": 0, "too_close_to_tell": 3}, "mean_difference": 10.6, "mean_absolute_difference_as_percent_of_the_mean_size": 5.9, "mean_absolute_difference_in_changes_between_members_as_percent_of_their_mean_size": null}, "PBE0-D4 against rev-vdW-DF2": {"on_each_member's_sign": {"agree": 3, "disagree": 0}, "on_each_pair's_order": {"agree": 1, "disagree": 0, "too_close_to_tell": 2}, "mean_difference": -31.1, "mean_absolute_difference_as_percent_of_the_mean_size": 17.4, "mean_absolute_difference_in_changes_between_members_as_percent_of_their_mean_size": null}}}]}